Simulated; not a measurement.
{"formula": "Ba2SrMg3", "space_group": "P4/mmm", "property": "orbital make-up of the electronic states", "method": {"name": "r²SCAN, with Löwdin's projections of the states", "program": "our DFT code", "known_error": "In our tests on 61 crystals, our DFT code and VASP agreed within 0.05 eV on a centre and 1 point on a share nine times in ten, but another choice of orbitals often changes a share by 10 to 60% of itself, and typically moves a centre by 0.1 eV, or by 0.3 for an early metal's d and 0.7 for a metal's p."}, "notes": ["Our DFT code projects the states on free atoms' orbitals, made orthogonal by Löwdin's method, and our own script averages over energy, so counts and shares are approximate.", "A shell's centre is the mean energy of the middle 80% of its filled states, over all its element's atoms, and its marks are the means around their 10% and 90% points. Its count includes its share of the bonds, so a formally empty shell has one too.", "Energies are from the Fermi level, and states are counted down to −17 eV. A shell may have gaps between its marks, so its centre is a mean and needn't be a level. Weight in a distant band can pull a mark far out, and the centre too.", "Densities of states are of both spins, and are converged to about 5%, except beside narrow peaks and in dips. Those at the Fermi level are averaged over about 0.1 eV, so beside a steep edge they take in its tail.", "The rest of the states lies in shells that aren't named, such as most elements' outer s, or in no orbital, as between the atoms. Most metals' empty p shells aren't projected on, so their neighbours' counts and shares take in part of that weight.", "The empty d shells of Ba and Sr are projected on for the shares, and not for the counts.", "The d shells of Ba and Sr are wide enough to take in part of the neighbours' states, so their weight at the Fermi level can be too high.", "These states are calculated without spin–orbit coupling, which would split Ba 5p."], "values": {"filled_shells": {"Ba 5p": {"electrons_per_atom": 6.0, "centre_eV": -14.23, "lower_mark_eV": -14.4, "upper_mark_eV": -14.1}}, "states_at_the_fermi_level_per_eV_per_atom": 0.75, "mean_states_per_eV_per_atom_in_ranges_from_the_fermi_level": {"−1.5 to 0 eV": 0.65, "−0.3 to 0 eV": 1.0, "0 to 0.3 eV": 0.81, "0 to 1.5 eV": 0.75}, "shares_at_the_fermi_level_percent": {"Ba 5d": 46, "Sr 4d": 21, "the rest": 34}, "states_at_the_fermi_level_per_eV_per_atom_of_its_element": {"Ba 5d": 1.03, "Sr 4d": 0.92}}, "structure": {"cell": {"a": 4.313, "c": 12.978}, "sites": [["Ba", "2g", 0, 0, 0.3273], ["Sr", "1a", 0, 0, 0], ["Mg", "1d", 0.5, 0.5, 0.5], ["Mg", "2h", 0.5, 0.5, 0.152]], "relaxed_in": "r²SCAN", "starting_structure": "a calculated one from the Alexandria database"}, "ground_state": {"method": "r²SCAN", "program": "our DFT code", "energy_above_hull_meV_per_atom": 34, "magnetic_order": "none"}, "notes_on_the_results": {"notes": ["Within 1.5 eV of the Fermi level the density of states, per eV and atom and averaged over about 0.1 eV, is highest (1.23) at −0.30 eV. It stays above half of that from −0.83 to +0.93 eV. Within 1.5 eV of the Fermi level it is lowest (0.22) at −1.45 eV."]}, "run_times": {"this_property": ["Our DFT code, r²SCAN single point with density of states, 2 runs (6 atoms, 192 k-points, 1,125-point k-mesh for the density of states): 24 to 25 s each on 4 vCPUs (AMD EPYC).", "Of these, the runs added for the analysis of the shells (methods run: r²SCAN) used 1.7 vCPU-minutes.", "Of these, the runs added for the analysis of the Fermi level (methods run: r²SCAN) used 96 vCPU-seconds.", "A calculation may also rest on runs that weren't added for it."]}}